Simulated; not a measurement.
{"formula": "K2Te3", "space_group": "Pnma", "property": "point defect", "of": {"defect": "interstitial H"}, "method": {"name": "r²SCAN+rVV10 supercell at one k-point, searched from several starting structures in PBEsol, corrected for its size, and set against HSE06's band edges", "program": "VASP 6.6.1, with our DFT code for the band edges and the permittivity, and pydefect 0.10.1 for the correction"}, "notes": ["Charges from +1 to −1 were calculated, in a supercell of 60 atoms whose images lie 10.1 Å apart. There, at one mean-value k-point, away from Γ, VASP relaxed twelve defect structures with PBEsol, and then, with r²SCAN+rVV10, the best at each charge that the defect held. A relaxation stops, often at its first step in the second functional, once it is predicted to gain under 4 meV more in the first or 8 meV in the second, and that gain is counted. One that runs out of steps may have up to 50 meV left. The size correction (after Kumagai and Oba) uses a static permittivity of 5 to 20 by axis.", "H₂ is taken as no richer than at 1000 K and 1 bar, and all else is at 0 K.", "Only its likeliest places were calculated, so a lower one may have been missed. Only the nearest neighbours are listed, so longer bonds may be left out.", "The remaining notes are on the crystal's structure and ground state.", "Without spin–orbit coupling, a narrow gap in r²SCAN+rVV10 of a compound of Sb, Te, Hg or Tl can be too wide as well as too narrow."], "caution": "Some of these results are doubtful; see the notes after them.", "structure": {"cell": {"a": 15.983, "b": 10.077, "c": 4.569}, "sites": [["K", "8d", 0.1232, 0.0296, 0.2199], ["Te", "4c", 0.0169, 0.25, 0.696], ["Te", "4c", 0.2392, 0.25, 0.7915], ["Te", "4c", 0.3767, 0.25, 0.1882]], "relaxed_in": "r²SCAN+rVV10", "starting_structure": "a measured one from the Crystallography Open Database"}, "values": {"host_band_gap_eV": 1.26, "stable_charges": [1, -1], "transition_levels": [{"charges": "+1/-1", "above_valence_band_eV": 0.68, "below_conduction_band_eV": 0.59}], "formation_energy_with_fermi_level_at_valence_band_top_eV": {"+1": 1.07, "-1": 2.43}, "formation_energy_with_fermi_level_in_mid_gap_eV": 1.71, "growth_for_these_energies": {"favours_the_defect": "most", "chemical_potentials_from_elements_at_0_K_eV": {"H": -0.71}, "in_equilibrium_with": ["H₂ gas at 1000 K and 1 bar"]}}, "ground_state": {"method": "r²SCAN+rVV10", "program": "our DFT code", "energy_above_hull_meV_per_atom": 0, "magnetic_order": "none"}, "notes_on_the_results": {"notes": ["Aligned by the mean electrostatic potential, HSE06's valence-band top lies 0.29 eV below r²SCAN+rVV10's, and its conduction-band bottom 0.17 eV above r²SCAN+rVV10's, whose gap is 0.80 eV with the supercell's settings. These values leave out spin–orbit coupling, which narrows the ground state's gap by 0.02 eV. Unless it is said below, a deep level stays put while those edges move, so its depth changes by that edge's shift.", "The level (+1/−1) takes more than one electron at once (negative U), and there the charge 0 lies 0.12 eV higher with its electron self-trapped (and its self-interaction taken out).", "At a charge of +1, it has 1 Te at 1.69 Å. At a charge of −1, it has 1 Te at 1.76 Å, and one Te atom has moved 0.7 Å away from it.", "The following capture's numbers are only for information, and aren't settled, since one of its two states is never stable. At a charge of 0 the defect can capture a hole from the valence-band top, which frees 0.79 eV. The atoms then move, by 6.7 amu^½ Å in mass-weighted distance, and give 0.42 eV to phonons, so the emission peaks at 0.37 eV. Of that relaxation, 0.07 eV is the correction for the cell's size, mostly for the ions' polarisation beyond it. The motion and its forces are only those within the cell. By the forces that set off that motion, the phonons' mean energy is 12 meV, and so the Huang–Rhys factor is 34. That makes the band 0.17 eV wide at half its height in the cold, and 0.35 eV at 300 K. The two states' parabolas cross 0.08 eV up, which is the classical barrier to capture without light. Any error in HSE06's gap passes into these energies. This capture is at the level (+1/0), 0.79 eV above the valence-band top and 0.47 eV below the conduction-band bottom. That isn't among the levels above, since the state at a charge of 0 misses being stable by 0.12 eV where it comes nearest. In that state the electron traps itself. 33% of its orbital is on one Te, with 32% in all on two more Te nearby. The first Te's 2 bonds to Te, of 2.85 to 2.99 Å, change by between −0.04 and +0.35 Å, and its 4 bonds to K, of 3.66 to 3.70 Å, shorten by between 0.00 and 0.12 Å. At another Te, the angle between its two bonds closes from 98° to 89°.", "Not every starting structure settled in the search for a distortion that traps an electron at a charge of +1, so a lower state at a charge of 0 may have been missed.", "H is bonded at −1 as it is at +1, so it isn't a hydride there, and the two electrons are on the host.", "With the Fermi level at the valence-band top, the formation energy is 1.87 eV at a charge of 0. By these runs that charge is never stable.", "The remaining notes are on the crystal's structure and ground state.", "Learned potentials relaxed some other structures of this formula and put them higher, and DFT didn't calculate them, so one may still be lower."], "on_the_method": {"known_error": "This sort of defect wasn't checked systematically, but donors' levels deeper than 0.1 eV were 0.4 eV from measured ones on average, and anion vacancies' 0.6 eV; formation energies were 0.5 eV off for Schottky and Frenkel pairs, nearly all in halides, and a like calculation of neutral oxygen vacancies was 0.8 eV off."}}, "run_times": {"this_property": ["Our DFT code, r²SCAN single point, 2 runs (20 atoms): 26 s (60 k-points) and 32 s (16 k-points) on 4 vCPUs.", "Our DFT code, r²SCAN single point with band energies, 2 runs (20 atoms, 36 k-points): 34 s (bands at 26 k-points) and 93 s (bands at 73 k-points) on 4 vCPUs (Intel Xeon 6975P-C).", "Our DFT code, HSE06 single point with band energies (20 atoms, 20 k-points, bands at 4 k-points): 6.3 min on 32 vCPUs (Intel Xeon).", "Our DFT code, r²SCAN single point with band energies (20 atoms, 32 k-points, bands at 4 k-points): 49 s on 4 vCPUs (Intel Xeon Platinum 8488C).", "Our DFT code, r²SCAN DFPT Γ-point phonons, permittivity and Born charges with their ground state (20 atoms, 36 k-points, 312-point k-mesh for the density and further k-points of its own for the field's response): 23 s on one H100 GPU.", "pydefect, finite-size charge corrections, 26 runs: 2 to 6 s each on 4 vCPUs (AMD EPYC), summing to 80 s.", "Its runs, timed or not, include those on the perfect crystal, and any on an element, but not those behind its hull of competing phases."]}}